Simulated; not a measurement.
{"formula": "Ni2RhPt3", "space_group": "Cmmm", "property": "Bader charges", "method": {"name": "r²SCAN, with Bader's analysis of the density", "program": "our DFT code", "known_error": "In our tests on over 100 crystals, our DFT code's and VASP's mean charges of an element differed by 0.01 e in the median, and by about 0.3 e at most, in perchlorates, where our DFT code's match a calculation with all the electrons."}, "notes": ["A Bader charge is not an oxidation state: in a salt it's usually smaller, and in an alloy it also counts how the atoms share the space.", "Our own script averages the atoms' charges, and gives any maximum of the density on a bond between two like atoms of a non-metal or metalloid to those atoms.", "Electrons between the atoms, as in an electride, count as an atom's unless the density has a maximum there.", "The values leave out spin–orbit coupling.", "The remaining notes are on the crystal's structure and ground state.", "The magnetic orders were compared without spin–orbit coupling, which is strong on Rh, and can change which is lowest.", "r²SCAN can give a metal moments that are too large, or that the real one lacks, and can choose the wrong order."], "structure": {"cell": {"a": 3.836, "b": 11.504, "c": 7.44}, "sites": [["Ni", "2a", 0, 0, 0], ["Ni", "2d", 0, 0, 0.5], ["Ni", "4i", 0, 0.3323, 0], ["Rh", "4j", 0, 0.3335, 0.5], ["Pt", "4l", 0, 0.5, 0.2408], ["Pt", "8n", 0, 0.1655, 0.2394]], "relaxed_in": "r²SCAN", "starting_structure": "a calculated one from the Alexandria database"}, "values": {"mean_charges_e": {"Ni": 0.44, "Rh": 0.18, "Pt": -0.35}, "mean_basin_volumes_Å3": {"Ni": 9.9, "Rh": 13.6, "Pt": 16.2}}, "ground_state": {"method": "r²SCAN", "program": "our DFT code", "energy_above_hull_meV_per_atom": 17, "magnetic_order": "ferromagnetic"}, "run_times": {"this_property": ["Our DFT code, r²SCAN single point with Bader charges (12 atoms, 600 k-points, spin-polarised): 98 s on 16 vCPUs (Intel Xeon)."]}}